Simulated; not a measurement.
{"material": "amorphous SiO₂/largely crystalline HfO₂ with an oxide layer of 75% Te and 25% Zr", "family": "dipole layers between amorphous silica and largely crystalline hafnia", "design": {"dopant": "Te", "codopant": "Zr", "share": 25}, "added_cations_1e14_per_cm2": {"Te": 5.44, "Zr": 1.81}, "method": "Learned potentials made this structure. NEP89 quenched the two films, and PET-MAD relaxed them, and then, with every mass set to 25 u, melted the middle of the stack at 5000 K, held it at 3200 K for 4.5 ps, cooled it to 1400 K in 9 ps and then to 100 K, and relaxed it. r²SCAN at 500 eV (PAW, Γ point, dipole correction) then relaxed it for up to 12 steps, towards 0.12 eV/Å. Atoms tagged 0 stayed where the potentials put them, and those tagged 2 moved as one body. The undoped stacks' and crystalline oxides' values were calculated beforehand in the DFT code, with the same PAW files. A threshold shift is the vacuum step of a blank, which is the same stack with a layer of HfO₂, less this stack's.", "check_against_measurements": "This method missed its check: for six elements, differences between mean shifts were 0.32 V off, where 0.25 was allowed and predicting no change gives 0.44. That supports a large change's direction, and not its size. The other quantities are unchecked. No measured shift was compared for Te. No measured shift was compared for Zr.", "limits": "There is no silicon channel, gate metal or fixed charge, and the layer was put at the interface by hand. The potentials have no explicit long-range electrostatics. PET-MAD's energies favour large dipoles more than r²SCAN's do, so it probably exaggerates differences between layers. The slab's free faces can set its gap. The melt's height is fixed by an assumed volume for each oxide, which the added thickness mostly repeats.", "note": "This is one small glass. Its step scatters from glass to glass by 0.6 to 1.2 V, depending on the layer, so only the mean of many is a prediction. A state's shares are as the DFT code divides it among the atoms, and another division would give other shares.", "zero_of_the_shifts": "The blank only adds HfO₂ to HfO₂, which should shift nothing, yet its vacuum step lies 0.26 ± 0.05 V from that of the stack with no layer, for an unknown cause. So the zero of these shifts is unsure by about that much, and those from the blank were mostly more negative than the measured ones.", "threshold_shift_of_all_cells_V": {"mean": -0.697, "standard_error": 0.067, "cells": 126, "mean_from_the_stack_with_no_layer": -0.439}, "r2SCAN": {"vacuum_step_hafnia_less_silica_eV": -0.115, "slab_gap_eV": 3.542, "highest_filled_state_shares": {"O": 0.95, "Si": 0.0, "Hf": 0.05, "Te": 0.0, "Zr": 0.0}, "lowest_empty_state_shares": {"O": 0.42, "Si": 0.01, "Hf": 0.06, "Te": 0.5, "Zr": 0.02}, "threshold_shift_V": -1.575, "largest_force_left_eV_per_angstrom": 0.117, "dopants": {"Te": {"effective_coordination_number": 3.5, "oxygen_bond_angstrom": 1.943, "share_of_its_oxygens_on_Si": 0.29, "share_of_its_oxygens_on_Hf": 0.52}, "Zr": {"effective_coordination_number": 6.1, "oxygen_bond_angstrom": 2.116, "share_of_its_oxygens_on_Si": 0.25, "share_of_its_oxygens_on_Hf": 0.58}}, "Si_O_Si_bridges": 43, "oxygens_on_one_Si": 10, "O_O_bonds": 0}, "structure_from_the_learned_potentials": {"cell_angstrom": [10.5, 10.5, 30.0], "elements": "O O O O O O O O O Si O O Si Si O Si Si Si O O O O O O O Si O O O O O Si O O O O O O O O O O Si Si Si O Si O O O Si O O O Si Si O O Si Si Si O Si O Si Si O O Si O Si Si O Hf O O O O O O O Hf Hf O O O Hf Hf O Hf O O O Hf Hf O Hf O O O Hf O O O O O O Hf O O O O Hf O O Hf O Hf Hf O O O O Hf O Hf O O O O O Hf O Hf Hf O Hf Hf O Hf O Hf O O O Te O Zr O O O O O O Zr O Te O Te Te O O Te O O O O Te", "tags": "100100010010101110101101110110001101111000110010000000101110111110110000222121121221112121122211111112121211212221111122122112111222221221222122111111111111111111111111", "positions_angstrom": [[4.404, 1.278, 9.63], [7.977, 2.748, 7.083], [0.426, 9.484, 7.665], [2.701, 6.936, 12.259], [2.584, 2.646, 5.955], [4.185, 0.449, 6.416], [9.515, 9.741, 5.478], [1.641, 5.784, 10.085], [2.039, 4.202, 7.982], [7.746, 1.691, 8.278], [0.154, 9.855, 12.264], [6.371, 1.012, 7.821], [2.77, 1.354, 9.634], [0.568, 9.525, 6.039], [6.543, 3.908, 13.311], [5.415, 5.486, 9.841], [1.587, 5.953, 11.685], [9.56, 9.828, 8.453], [6.204, 10.035, 10.466], [1.297, 8.131, 5.541], [8.58, 6.069, 10.361], [2.027, 0.158, 10.482], [8.597, 4.931, 5.841], [8.588, 8.125, 12.034], [7.246, 1.968, 9.799], [4.471, 2.189, 14.905], [0.085, 3.268, 6.453], [8.344, 5.685, 12.934], [6.601, 6.098, 14.867], [8.351, 9.051, 7.697], [9.152, 0.88, 8.283], [5.559, 10.349, 7.074], [3.466, 1.104, 15.587], [0.12, 6.504, 11.991], [2.138, 6.81, 7.717], [10.23, 3.242, 13.42], [9.43, 9.571, 10.051], [2.693, 9.532, 12.798], [4.162, 2.937, 13.435], [9.245, 4.48, 8.425], [2.243, 1.184, 8.108], [7.773, 6.522, 7.792], [9.025, 6.59, 11.823], [3.626, 8.268, 12.311], [9.147, 3.828, 6.917], [1.614, 5.299, 5.658], [5.328, 3.414, 12.382], [8.038, 7.598, 5.456], [1.598, 0.23, 5.706], [6.657, 4.666, 9.052], [1.607, 3.85, 6.463], [4.051, 5.562, 8.975], [10.165, 6.702, 6.821], [6.602, 9.758, 5.934], [5.891, 1.172, 10.31], [1.216, 6.734, 6.382], [2.318, 2.725, 10.373], [1.495, 9.068, 17.104], [5.366, 8.718, 9.82], [2.69, 1.112, 6.538], [7.442, 4.999, 14.071], [1.842, 4.464, 12.34], [9.162, 9.592, 11.673], [5.884, 7.121, 9.939], [1.627, 10.476, 12.049], [8.066, 5.465, 8.973], [5.112, 4.608, 11.229], [8.141, 0.127, 12.45], [8.619, 6.443, 6.42], [5.19, 9.317, 8.306], [2.451, 5.576, 8.73], [8.099, 9.102, 6.085], [5.831, 4.07, 22.727], [4.361, 7.571, 24.114], [3.065, 2.324, 24.489], [9.722, 2.296, 20.547], [5.508, 9.32, 24.54], [7.233, 5.753, 20.886], [7.246, 3.953, 18.963], [8.36, 4.072, 22.537], [3.518, 6.227, 15.31], [6.947, 5.82, 23.018], [1.697, 2.323, 23.014], [1.88, 2.32, 20.689], [9.726, 5.945, 20.552], [6.87, 9.122, 14.682], [1.698, 9.322, 23.012], [3.648, 4.879, 17.018], [0.259, 2.32, 24.541], [3.384, 0.619, 20.397], [4.741, 3.988, 18.713], [3.066, 9.325, 24.487], [3.064, 5.826, 24.488], [4.361, 0.57, 24.117], [8.634, 4.165, 20.427], [2.082, 9.502, 20.872], [3.306, 4.11, 20.379], [5.904, 1.31, 14.642], [4.483, 3.43, 15.954], [2.281, 4.316, 18.594], [5.989, 9.518, 19.029], [3.111, 7.572, 22.53], [2.035, 7.493, 19.463], [5.506, 5.82, 24.54], [10.11, 4.105, 18.88], [8.315, 5.823, 24.494], [7.237, 2.337, 20.952], [5.993, 2.364, 19.338], [0.581, 4.073, 22.728], [2.131, 0.432, 18.743], [0.582, 7.573, 22.727], [0.259, 9.322, 24.54], [9.612, 7.572, 24.12], [1.847, 6.188, 17.157], [10.111, 0.473, 18.931], [6.002, 5.676, 19.107], [5.091, 6.179, 17.321], [0.833, 5.853, 19.167], [4.36, 4.07, 24.118], [8.361, 0.572, 22.535], [9.845, 9.146, 20.67], [8.317, 2.324, 24.495], [8.362, 7.571, 22.536], [0.839, 9.19, 19.204], [1.772, 5.397, 20.897], [6.948, 2.322, 23.02], [7.268, 9.384, 20.912], [10.118, 7.55, 18.545], [4.045, 8.88, 18.46], [3.111, 0.572, 22.531], [5.833, 0.572, 22.728], [9.614, 0.571, 24.118], [0.582, 0.572, 22.724], [1.696, 5.824, 23.014], [3.792, 7.851, 20.399], [5.508, 2.321, 24.544], [6.949, 9.322, 23.017], [8.611, 0.408, 20.409], [5.835, 7.571, 22.727], [9.611, 4.071, 24.121], [8.316, 9.324, 24.493], [8.516, 7.584, 20.358], [3.108, 4.072, 22.533], [0.258, 5.822, 24.542], [0.289, 5.748, 14.848], [0.539, 2.267, 19.123], [7.202, 0.773, 18.958], [3.278, 10.262, 17.166], [3.616, 8.694, 15.801], [4.71, 0.814, 18.548], [7.842, 6.434, 18.345], [1.626, 1.491, 12.713], [8.111, 9.001, 18.716], [4.053, 8.64, 10.774], [5.325, 7.512, 15.395], [4.474, 2.361, 20.702], [1.998, 7.499, 15.762], [4.819, 8.056, 13.346], [0.837, 2.954, 11.745], [8.3, 7.871, 17.218], [5.849, 7.619, 19.705], [6.398, 8.451, 17.028], [6.343, 10.313, 13.398], [5.709, 1.962, 11.719], [4.353, 5.838, 20.436], [4.719, 9.674, 20.757], [8.391, 4.238, 15.182], [10.293, 4.025, 15.161]]}, "structure_after_r2SCAN": {"cell_angstrom": [10.5, 10.5, 30.0], "elements": "O O O O O O O O O Si O O Si Si O Si Si Si O O O O O O O Si O O O O O Si O O O O O O O O O O Si Si Si O Si O O O Si O O O Si Si O O Si Si Si O Si O Si Si O O Si O Si Si O Hf O O O O O O O Hf Hf O O O Hf Hf O Hf O O O Hf Hf O Hf O O O Hf O O O O O O Hf O O O O Hf O O Hf O Hf Hf O O O O Hf O Hf O O O O O Hf O Hf Hf O Hf Hf O Hf O Hf O O O Te O Zr O O O O O O Zr O Te O Te Te O O Te O O O O Te", "tags": "100100010010101110101101110110001101111000110010000000101110111110110000222121121221112121122211111112121211212221111122122112111222221221222122111111111111111111111111", "positions_angstrom": [[4.395, 1.311, 9.576], [7.977, 2.748, 7.083], [0.426, 9.484, 7.665], [2.887, 6.88, 12.248], [2.584, 2.646, 5.955], [4.185, 0.449, 6.416], [9.515, 9.741, 5.478], [1.68, 5.757, 10.098], [2.039, 4.202, 7.982], [7.746, 1.691, 8.278], [0.186, 9.916, 12.256], [6.371, 1.012, 7.821], [2.76, 1.376, 9.639], [0.568, 9.525, 6.039], [6.739, 3.962, 13.112], [5.424, 5.529, 9.813], [1.694, 5.976, 11.693], [9.56, 9.828, 8.453], [6.192, 10.072, 10.44], [1.297, 8.131, 5.541], [8.644, 6.122, 10.321], [2.057, 0.151, 10.47], [8.597, 4.931, 5.841], [8.653, 8.124, 12.052], [7.252, 1.989, 9.783], [4.788, 2.377, 14.829], [0.085, 3.268, 6.453], [8.719, 5.546, 12.844], [6.906, 6.236, 14.574], [8.351, 9.051, 7.697], [9.152, 0.88, 8.283], [5.559, 10.349, 7.074], [3.792, 1.32, 15.522], [0.282, 6.7, 11.922], [2.138, 6.81, 7.717], [10.433, 3.094, 13.596], [9.466, 9.544, 10.04], [2.734, 9.473, 12.766], [4.31, 3.107, 13.414], [9.245, 4.48, 8.425], [2.243, 1.184, 8.108], [7.773, 6.522, 7.792], [9.181, 6.622, 11.771], [3.742, 8.269, 12.262], [9.147, 3.828, 6.917], [1.614, 5.299, 5.658], [5.429, 3.51, 12.304], [8.038, 7.598, 5.456], [1.598, 0.23, 5.706], [6.657, 4.666, 9.052], [1.607, 3.85, 6.463], [4.051, 5.562, 8.975], [10.165, 6.702, 6.821], [6.602, 9.758, 5.934], [5.872, 1.207, 10.259], [1.216, 6.734, 6.382], [2.297, 2.733, 10.389], [2.074, 9.272, 16.984], [5.376, 8.734, 9.81], [2.69, 1.112, 6.538], [7.662, 4.993, 13.928], [1.831, 4.489, 12.368], [9.211, 9.596, 11.662], [5.91, 7.146, 9.904], [1.692, 10.465, 12.045], [8.066, 5.465, 8.973], [5.129, 4.692, 11.2], [8.173, 0.174, 12.341], [8.619, 6.443, 6.42], [5.19, 9.317, 8.306], [2.451, 5.576, 8.73], [8.099, 9.102, 6.085], [6.496, 4.331, 22.552], [5.026, 7.831, 23.94], [3.73, 2.584, 24.315], [10.381, 2.555, 20.396], [6.173, 9.581, 24.365], [7.874, 5.994, 20.694], [7.891, 4.19, 18.777], [9.026, 4.332, 22.362], [4.003, 6.452, 15.21], [7.612, 6.081, 22.843], [2.362, 2.584, 22.84], [2.526, 2.578, 20.5], [10.354, 6.202, 20.395], [7.058, 9.31, 14.537], [2.363, 9.583, 22.837], [4.192, 5.122, 16.889], [0.924, 2.581, 24.366], [4.042, 0.866, 20.252], [5.376, 4.242, 18.538], [3.731, 9.586, 24.312], [3.73, 6.087, 24.314], [5.026, 0.831, 23.942], [9.271, 4.414, 20.258], [2.735, 9.752, 20.727], [3.963, 4.369, 20.221], [6.183, 1.476, 14.486], [4.954, 3.619, 15.846], [2.902, 4.561, 18.454], [6.649, 9.743, 18.83], [3.776, 7.833, 22.355], [2.655, 7.751, 19.333], [6.171, 6.08, 24.365], [10.751, 4.348, 18.73], [8.98, 6.084, 24.319], [7.887, 2.586, 20.758], [6.634, 2.608, 19.149], [1.246, 4.334, 22.553], [2.763, 0.622, 18.623], [1.247, 7.833, 22.552], [0.924, 9.583, 24.365], [10.277, 7.832, 23.945], [2.416, 6.454, 17.061], [10.753, 0.733, 18.787], [6.654, 5.924, 18.906], [5.669, 6.421, 17.146], [1.454, 6.104, 19.035], [5.025, 4.33, 23.943], [9.026, 0.833, 22.36], [10.466, 9.401, 20.524], [8.982, 2.585, 24.32], [9.028, 7.832, 22.361], [1.451, 9.43, 19.098], [2.427, 5.647, 20.734], [7.613, 2.583, 22.845], [7.914, 9.657, 20.729], [10.725, 7.8, 18.397], [4.71, 9.046, 18.267], [3.776, 0.833, 22.356], [6.498, 0.833, 22.553], [10.279, 0.831, 23.944], [1.247, 0.833, 22.549], [2.361, 6.084, 22.839], [4.438, 8.098, 20.226], [6.173, 2.582, 24.37], [7.614, 9.582, 22.842], [9.242, 0.68, 20.242], [6.5, 7.832, 22.552], [10.276, 4.332, 23.946], [8.982, 9.585, 24.318], [9.133, 7.837, 20.203], [3.773, 4.333, 22.358], [0.923, 6.083, 24.367], [0.427, 5.597, 15.067], [1.183, 2.522, 18.961], [7.842, 1.021, 18.769], [3.874, 10.466, 17.068], [4.113, 8.919, 15.632], [5.335, 1.03, 18.352], [8.495, 6.623, 18.099], [1.778, 1.468, 12.712], [8.758, 9.238, 18.526], [4.031, 8.644, 10.691], [5.808, 7.685, 15.317], [5.128, 2.607, 20.517], [2.508, 7.758, 15.682], [5.046, 8.188, 13.166], [0.874, 2.928, 11.847], [8.967, 8.095, 17.053], [6.559, 7.859, 19.546], [7.062, 8.625, 16.872], [6.402, 10.438, 13.273], [5.691, 2.03, 11.645], [5.006, 6.1, 20.238], [5.371, 9.917, 20.553], [8.437, 4.179, 15.118], [10.326, 3.92, 15.317]]}, "run_times": ["melt and quench of 2 cells with the learned potential PET-MAD, 64 runs (168 atoms): 2,189 to 7,628 s each on 4 vCPUs (AMD EPYC, Intel Xeon).", "r²SCAN relaxation, 128 runs (168 atoms): 124 to 956 s each on 16 vCPUs (AMD EPYC, Intel Xeon).", "HSE06 single point, 3 runs (168 atoms): 392 to 545 s each on 16 vCPUs (AMD EPYC)."]}